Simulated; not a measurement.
{"formula": "La3NiSn2", "space_group": "Pnma", "property": "electric field gradients and quadrupole couplings", "method": {"name": "r²SCAN", "program": "our DFT code", "known_error": "In our tests on 74 crystals, none a known magnet or with a U, 83 quadrupole couplings lay typically 10% from the measured ones, but small ones can be far off, and in four salts with nearly degenerate d orbitals Fe's Mössbauer splittings were mostly 1.6 to 3 times too large."}, "notes": ["The gradients are for atoms at rest. Vzz is the tensor's principal value of largest size. A coupling is the size of eQVzz/h, for the isotope's tabulated quadrupole moment Q (Stone, IAEA, INDC(NDS)-0833, 2021). A site's number counts its element's sites in the structure's order.", "Spin–orbit coupling is left out, which can move the gradients at and beside Sn. In our tests it moved some heavy elements' by next to nothing, and Bi's in Bi₂Se₃ by over half.", "The gradient at Ni is less sure than the known error says. In our repeats of gradients over 0.3 × 10²¹ V/m² that passed our other checks, our DFT code's and VASP's sizes differed by over a quarter at 17 of 48 sites of Ni and 12 of 44 of Ir, against 4% of all others.", "The gradients are those of the magnetic state, whose order, uneven filling of the orbitals or slight distortion can give a site a gradient or an asymmetry that the structure's symmetry forbids. Where it makes a site's atoms differ, the largest is given. An NQR line leaves out the hyperfine field of that order, which would split it.", "The remaining notes are on the crystal's structure and ground state.", "r²SCAN can give a metal moments that are too large, or that the real one lacks, and can choose the wrong order."], "caution": "Some of these results are doubtful; see the notes after them.", "values": {"sites": {"La1": {"Vzz_1e21_V_per_m2": 6.4, "asymmetry": 0.26, "Vzz_axis": "at 48° to its shortest bond (to Ni)", "isotope": "139La", "quadrupole_coupling_size_MHz": 31.9, "highest_NQR_line_MHz": 6.79}, "La2": {"Vzz_1e21_V_per_m2": -6.56, "asymmetry": 0.65, "Vzz_axis": "towards a neighbouring Sn", "isotope": "139La", "quadrupole_coupling_size_MHz": 32.7, "highest_NQR_line_MHz": 6.69}, "La3": {"Vzz_1e21_V_per_m2": 9.7, "asymmetry": 0.06, "Vzz_axis": "at 75° to its shortest bond (to Ni)", "isotope": "139La", "quadrupole_coupling_size_MHz": 48.3, "highest_NQR_line_MHz": 10.3}, "Ni": {"Vzz_1e21_V_per_m2": 6.72, "asymmetry": 0.48, "isotope": "61Ni", "quadrupole_coupling_size_MHz": 26.3, "highest_NQR_line_MHz": 13.7}, "Sn1": {"Vzz_1e21_V_per_m2": -8.03, "asymmetry": 0.44}, "Sn2": {"Vzz_1e21_V_per_m2": 6.74, "asymmetry": 0.4}}}, "structure": {"cell": {"a": 12.666, "b": 4.572, "c": 12.406}, "sites": [["La", "4c", 0.0608, 0.25, 0.1269], ["La", "4c", 0.2272, 0.25, 0.7995], ["La", "4c", 0.3842, 0.25, 0.0511], ["Ni", "4c", 0.1246, 0.25, 0.3634], ["Sn", "4c", 0.3007, 0.25, 0.4927], ["Sn", "4c", 0.4828, 0.25, 0.8086]], "relaxed_in": "r²SCAN", "starting_structure": "a calculated one from the Alexandria database"}, "ground_state": {"method": "r²SCAN", "program": "our DFT code", "energy_above_hull_meV_per_atom": 24, "magnetic_order": "ferromagnetic", "kind_of_order_is_decided_in_this_method": false}, "notes_on_the_results": {"notes": ["At Ni, Sn1 and Sn2, a coarser mesh of k-points may change the gradient by up to a quarter, or by 0.04 × 10²¹ V/m² where it is small.", "The remaining notes are on the crystal's structure and ground state.", "The magnetic order is undecided, since a rougher run with opposed spins, which are slight within the atomic spheres, ended near or below parallel spins and wasn't followed up."]}, "run_times": {"this_property": ["Our DFT code, r²SCAN single point with electric field gradients, 2 runs (24 atoms, spin-polarised): 91 s (126 k-points) and 6.0 min (264 k-points) on 16 vCPUs."]}}